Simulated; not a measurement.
{"formula": "BaS2O7", "space_group": "P-1", "property": "point defect", "of": {"defect": "Cl on O's site", "site": ["O", "2i", -0.1075, 0.7036, 0.7744]}, "method": {"name": "r²SCAN supercell at one k-point, searched from several starting structures in PBEsol, corrected for its size, and set against HSE06's band edges", "program": "VASP 6.6.1, with our DFT code for the band edges and the permittivity, and pydefect 0.10.1 for the correction"}, "notes": ["Charges from +1 to −1 were calculated, in a supercell of 60 atoms whose images lie 10.8 Å apart. There, at one mean-value k-point, away from Γ, VASP relaxed 13 defect structures with PBEsol, and then, with r²SCAN, the best at each charge that the defect held. A relaxation stops, often at its first step in the second functional, once it is predicted to gain under 4 meV more in the first or 8 meV in the second, and that gain is counted. One that runs out of steps may have up to 50 meV left. The size correction (after Kumagai and Oba) uses a static permittivity of 4.4 to 7.7 by axis. Of two sites it is on the one that is lowest at a charge of +1, by 0.07 eV in PBEsol. Its other charges were started only there, and on another site its levels may differ. Of the seven sites that O has, only three were calculated.", "Only the nearest neighbours are listed, so longer bonds may be left out.", "The remaining notes are on the crystal's structure and ground state.", "The gap in r²SCAN is typically 20 to 30% too narrow, by our tests."], "caution": "Some of these results are doubtful; see the notes after them.", "structure": {"cell": {"a": 5.202, "b": 8.038, "c": 10.257, "alpha": 99.65, "beta": 103.44, "gamma": 108.95}, "sites": [["Ba", "1a", 0, 0, 0], ["Ba", "1h", 0.5, 0.5, 0.5], ["S", "2i", -0.007, 0.6942, 0.2783], ["S", "2i", 0.1703, 0.6917, 0.7803], ["O", "2i", 0.0018, 0.8039, 0.18], ["O", "2i", 0.195, 0.2939, 0.6408], ["O", "2i", -0.1075, 0.7036, 0.7744], ["O", "2i", 0.1736, 0.5161, 0.8345], ["O", "2i", 0.2658, 0.6976, 0.3536], ["O", "2i", 0.2116, 0.6646, 0.6448], ["O", "2i", 0.3993, 0.8399, 0.8903]], "relaxed_in": "r²SCAN", "starting_structure": "a guess, made by putting other elements into another crystal's structure, and relaxing or resizing it with learned potentials"}, "values": {"stable_charges": null, "transition_levels": null, "formation_energy_with_fermi_level_at_valence_band_top_eV": null, "formation_energy_with_fermi_level_in_mid_gap_eV": null}, "ground_state": {"method": "r²SCAN", "program": "our DFT code", "energy_above_hull_meV_per_atom": 14, "magnetic_order": "none"}, "notes_on_the_results": {"notes": ["The band edges are HSE06's, by our DFT code, 7.0 eV apart. Aligned by the mean electrostatic potential, HSE06's valence-band top lies 0.87 eV below r²SCAN's, and its conduction-band bottom 0.26 eV above r²SCAN's, whose gap is 5.89 eV with the supercell's settings. Unless it is said below, a deep level stays put while those edges move, so its depth changes by that edge's shift.", "The defect's levels aren't settled, since at a charge of −1 the whole cell rearranged. Started from the same rearrangement, the perfect supercell gains nothing that matters in PBEsol, so the rearrangement is the defect's own, and reaches too far for this cell.", "The study goes on without counting those runs of the defect, so none of the numbers below is settled. That leaves no calculated state at a charge of −1, though one there may be stable. It may lie far lower, so any formation energy below may be far too high, and any charge beyond those that were calculated is a guess. As the Fermi level rises through the gap, the defect's charge goes from +1 to 0. (+1/0) lies 3.02 eV above the valence-band top and 4.00 eV below the conduction-band bottom. A missing state could only deepen the donor level.", "At a charge of +1, it has 1 S at 2.07 Å, where O had 1 S at 1.47 Å, and lies 1.1 Å off the site, and 3 O atoms have moved 0.8 to 1.0 Å off their sites. At a charge of 0, with one unpaired electron and 75% of the atoms' spin on one S, one Cl and one O, it has 1 S at 2.60 Å, 2 Ba at 2.97 to 3.11 Å and 1 O at 3.14 Å, where O had 1 S at 1.47 Å and 2 Ba at 2.83 to 2.90 Å, and lies 0.9 Å off the site, and 4 O atoms have moved 0.8 to 1.1 Å off their sites.", "Formation energy, not settled: 2.48 eV with the Fermi level in mid-gap (−0.54 eV at the valence-band top and 2.48 eV at the conduction-band bottom), under the conditions of growth that favour the defect most, with chemical potentials, counted from the elements at 0 K, of −1.20 eV for Cl and −1.59 eV for O, in equilibrium with Cl₂ gas at 1000 K and 1 bar, elemental S, solid BaS₄O₁₃ from the Materials Project and solid BaSO₄ from the Materials Project. Where the energy is below zero, the defect would form until it had moved the Fermi level. These energies put the crystal 14 meV per atom above its competing phases of other formulas, which is within the functional's error, so it is taken as level with them, which narrows the chemical potentials' range or fixes them.", "At a charge of +1 the defect can capture an electron from the conduction-band bottom, which frees 4.00 eV. Its luminescence isn't settled, since its levels aren't, so these numbers are only for information. The atoms then move, by 6.9 amu^½ Å in mass-weighted distance, and give 2.88 eV to phonons, so the emission peaks at 1.12 eV. Of that relaxation, 0.55 eV is the correction for the cell's size, mostly for the ions' polarisation beyond it. The motion and its forces are only those within the cell. By the forces that set off that motion, the phonons' mean energy is 49 meV, and so the Huang–Rhys factor is 59. That makes the band 0.89 eV wide at half its height in the cold, and 1.03 eV at 300 K. The two states' parabolas cross 0.11 eV up, which is the classical barrier to capture without light. Any error in HSE06's gap passes into these energies.", "At a charge of −1 at least one starting structure didn't settle, or rearranged the whole cell, and is left out. It didn't settle on every site, so a lower one may have been missed.", "These further numbers aren't settled. A state at a charge of −1 isn't counted, since the whole cell rearranged. If it is counted, then by r²SCAN's own states, at +1, 0 and −1, (+1/−1) lies 2.67 eV above the valence-band top. The formation energy in mid-gap is then 1.28 eV, under the conditions of growth that favour the defect most.", "The remaining notes are on the crystal's structure and ground state.", "The crystal's relaxation moved far from the starting structure."], "on_the_method": {"known_error": "Twenty donors' levels were 0.15 eV from measured ones on average, but the seven deeper than 0.1 eV were 0.4 off and the worst 1.4; formation energies were 0.5 eV off for Schottky and Frenkel pairs, nearly all in halides, and a like calculation of neutral oxygen vacancies was 0.8 eV off."}}, "run_times": {"this_property": ["Our DFT code, r²SCAN single point (20 atoms, 30 k-points): 9 s on 4 vCPUs (AMD EPYC).", "Our DFT code, HSE06 single point with band energies (20 atoms, 18 k-points, bands at 3 k-points): 2.8 min on 16 vCPUs (Intel Xeon).", "Our DFT code, r²SCAN single point with band energies (20 atoms, 64 k-points, bands at 4 k-points): 19 s on 16 vCPUs (Intel Xeon).", "Our DFT code, r²SCAN DFPT Γ-point phonons, permittivity and Born charges with their ground state (20 atoms, 30 k-points, further k-points of its own for the field's response): 65 s on 16 vCPUs (AMD EPYC).", "pydefect, finite-size charge corrections, 15 runs: 1 to 3 s each on 4 vCPUs, summing to 33 s.", "Its runs, timed or not, include those on the perfect crystal, and any on an element, but not those behind its hull of competing phases."]}}